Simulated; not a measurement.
{"formula": "K4SnSb2F14", "space_group": "P-1", "property": "band gap", "method": {"name": "HSE06, without phonons or spin–orbit coupling, but for the values that name the coupling", "program": "dft", "known_error": "In our tests on ten ionic halides to which it gave 4 to 6 eV, HSE06 was 1.1 to 2.6 eV narrower than the measured band gap."}, "notes": ["The change that spin–orbit coupling makes to the gap is from HSE06 made self-consistent with it.", "Coordinates of k are in the reciprocal axes of the conventional cell."], "values": {"band_gap_eV": 5.73, "gap_type": "direct", "valence_top_at": "zone-boundary point k = (0.5, −0.5, 0)", "conduction_bottom_at": "zone-boundary point k = (0.5, −0.5, 0)", "least_direct_gap_eV": 5.73, "band_gap_with_spin_orbit_eV": 5.72, "least_direct_gap_with_spin_orbit_eV": 5.72}, "structure": {"cell": {"a": 6.728, "b": 7.431, "c": 7.586, "alpha": 92.57, "beta": 91.72, "gamma": 115.79}, "sites": [["K", "2i", 0.1481, 0.2665, 0.5855], ["K", "2i", 0.2844, 0.5519, 0.1434], ["Sn", "1a", 0, 0, 0], ["Sb", "2i", 0.3965, 0.8136, 0.6892], ["F", "2i", 0.061, 0.7697, 0.0546], ["F", "2i", 0.0803, 0.623, 0.6716], ["F", "2i", 0.1481, 0.1381, 0.2293], ["F", "2i", 0.2772, 0.9377, 0.4948], ["F", "2i", 0.2803, 0.1272, 0.8801], ["F", "2i", 0.4027, 0.5719, 0.8134], ["F", "2i", 0.4304, 0.662, 0.484]], "relaxed_in": "r²SCAN", "starting_structure": "a measured one from the Crystallography Open Database"}, "ground_state": {"method": "r²SCAN", "program": "dft", "energy_above_hull_meV_per_atom": 0, "band_gap_eV": 4.82, "band_gap_with_spin_orbit_eV": 4.81, "magnetic_order": "none"}, "run_times": {"this_property": ["HSE06 single point with band energies, 2 runs (21 atoms): 22 s (18 k-points, bands at 1 k-point) and 31 s (3×3×3 k-mesh, bands at 7 k-points) on 16 vCPUs (AMD EPYC).", "HSE06+SOC single point with band energies (21 atoms, 18 k-points, bands at 1 k-point): 1.7 min on 32 vCPUs (AMD EPYC).", "Together these used 69 vCPU-minutes."]}}